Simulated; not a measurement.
{"formula": "CsTc(PO4)2", "space_group": "R-3", "property": "plasma frequency and Fermi velocity", "method": {"name": "r²SCAN", "program": "The DFT code and BoltzTraP2 26.3.1", "known_error": "In our tests on 28 metals, its plasma frequencies missed the measured ones by 13% in the median and were mostly too high, most of all in the magnets Fe and FeSn, at 1.7 and 2.6 times the measured."}, "notes": ["BoltzTraP2 interpolated the bands from 538 irreducible k-points. The sums over the Fermi surface are at 300 K, without spin–orbit coupling. The plasma frequency is Drude's, unscreened. All electrons are taken to have one mean free path λ, which isn't calculated. Correlations that make electrons heavier are left out.", "These are the figures of the magnetic order that is given, and can change much with that order.", "The remaining notes are on the crystal's structure and ground state.", "Without a U, r²SCAN can turn an insulating oxide or halide with moments into a metal.", "r²SCAN can give a metal moments that are too large, or that the real one lacks, and can choose the wrong order."], "caution": "Some of these results are doubtful; see the notes after them.", "values": {"plasma_frequency_eV": 0.65, "rms_fermi_velocity_1e5_m_per_s": 1.13, "resistivity_times_mean_free_path_1e-16_ohm_m2": 165, "lowest_plasma_frequency_eV": 0.03, "highest_plasma_frequency_eV": 0.79, "resistivity_times_mean_free_path_along_best_axis_1e-16_ohm_m2": 110, "resistivity_times_mean_free_path_along_worst_axis_1e-16_ohm_m2": null, "spin_polarisation_of_current_percent": 100}, "structure": {"cell": {"a": 4.875, "c": 27.444}, "sites": [["Cs", "3a", 0, 0, 0], ["Tc", "3b", 0, 0, 0.5], ["P", "6c", 0, 0, 0.2286], ["O", "6c", 0, 0, 0.2827], ["O", "18f", 0.0168, 0.3932, 0.8744]], "relaxed_in": "r²SCAN", "starting_structure": "a calculated one from the Alexandria database"}, "ground_state": {"method": "r²SCAN", "program": "dft", "energy_above_hull_meV_per_atom": 25, "magnetic_order": "ferromagnetic", "kind_of_order_is_decided_in_this_method": false}, "notes_on_the_results": {"notes": ["The plasma frequency is 0.79 eV in the ab plane and 0.03 along c, with a root mean square of 0.65.", "The resistivity times λ is 110 × 10⁻¹⁶ Ω m² in the ab plane and 28000 along c, with a harmonic mean of 165. A product of over 999 isn't given as a value, since it is only rough, and the k-mesh's noise can make it far too low.", "The mean plasma frequency is 0.65 eV for the majority spin and 0.00 eV for the minority spin, which add in squares. In these sums the two spins have 0.20 and 0.00 states per eV and atom. With one relaxation time, the current's spin polarisation is 100%, in favour of the majority spin.", "A plasma frequency under 0.2 eV may be mostly the k-mesh's noise.", "The remaining notes are on the crystal's structure and ground state.", "The magnetic order is undecided, since the lowest states are too close to rank with confidence.", "The Tc ions lie on a symmetry axis and, by a rough count from the net moment, may have their d level partly filled. Uniform strains that split it led to no clearly lower state, but no run started from a Jahn–Teller distortion that alternates from ion to ion. So r²SCAN could have missed a gap that needs such a distortion, or an order of the orbitals or charges.", "The ground state's Fermi level lies about 0.5 eV below a gap of about 0.6 eV, with 1 hole between them for every 12 atoms."]}, "run_times": {"this_property": ["r²SCAN single point with band energies, 5 runs (12 atoms, 500 k-points, spin-polarised): from 21 s (bands at 70 k-points) to 40 s (bands at 538 k-points) on 16 vCPUs (Intel Xeon), summing to 2.4 min.", "BoltzTraP2, band interpolation and Boltzmann transport, 3 runs (12 atoms, 3 bands): from 3 s (70 irreducible k-points) to 4 s (538 irreducible k-points) on 4 vCPUs (AMD EPYC), summing to 10 s.", "Together these used 39 vCPU-minutes."]}}